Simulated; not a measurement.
{"formula": "Tl2ZnV3F12", "space_group": "C2/m", "property": "magnetic ground state among collinear orders", "method": {"name": "r²SCAN+U (U = 1 eV on V)", "program": "dft", "known_error": "On oxides and halides with a U in our tests, it told rightly whether a magnet has a net moment or is an antiferromagnet in 158 of 184, missed measured ordered moments by 0.3 μB on average, and gave an order to 10 of 11 that really have none. Its competing phases and elements may have used any of our builds. Put on one zero, their energies agreed within 0.13 meV per atom in nine of ten, but about one magnetic run in fifty ended in another state."}, "notes": ["The moments are spins alone, and a site's is that within a sphere whose radius is about 0.4 of its atom's shortest bond.", "A label such as V2 counts that element's sites, in the structure's order.", "The values with spin–orbit coupling rest on a further run, with no atom moved and the spins started along c. All the others leave it out.", "The polarisation is averaged over about 0.1 eV.", "With a U, an order of the d orbitals can distort a crystal far more than it really does."], "caution": "Some of these results are doubtful; see the notes after them.", "structure": {"cell": {"a": 12.769, "b": 7.335, "c": 7.408, "beta": 124.96}, "sites": [["Tl", "4i", 0.3469, 0, 0.6723], ["Zn", "2a", 0, 0, 0], ["V", "2c", 0, 0, 0.5], ["V", "4e", 0.25, 0.25, 0], ["F", "4i", 0.0676, 0, 0.3267], ["F", "4i", 0.3183, 0, 0.0581], ["F", "8j", 0.1254, 0.188, 0.6811], ["F", "8j", 0.1275, 0.1986, 0.0802]], "relaxed_in": "r²SCAN+U (U = 1 eV on V)", "starting_structure": "a calculated one from the Alexandria database"}, "values": {"magnetic_order": "ferromagnetic", "kind_of_order_is_decided_in_this_method": false, "net_moment_μB_per_formula_unit": 7.0, "magnetisation_T": 0.29, "site_moments_μB": {"V2": 1.89, "V1": 1.55}, "spin_polarisation_at_fermi_level_percent": 100, "whole_band_gap_of_the_insulating_spin_eV": 5.24, "with_spin_orbit": {"sizes_of_spin_moments_μB": {"V": {"from": 1.55, "to": 1.89}}, "net_spin_moment_μB_per_formula_unit": 7.0}, "without_it_on_the_same_k_points": {"sizes_of_spin_moments_μB": {"V": {"from": 1.55, "to": 1.89}}, "net_spin_moment_μB_per_formula_unit": 7.0}, "list_of_orders": [{"order": "parallel spins", "energy_meV_per_magnetic_atom": 0}, {"order": "spins opposed in none of the V–V pairs at 3.71 Å, all at 6.34 Å and none at 6.42 Å", "energy_meV_per_magnetic_atom": 0.5}, {"order": "spins opposed in 1/3 of the V–V pairs at 3.71 Å, 1/3 at 6.34 Å and 2/3 at 6.42 Å", "energy_meV_per_magnetic_atom": 7.7}, {"order": "spins opposed in 2/3 of the V–V pairs at 3.71 Å, 1/3 at 6.34 Å and 2/3 at 6.42 Å", "energy_meV_per_magnetic_atom": 13.6}]}, "ground_state": {"method": "r²SCAN+U", "program": "dft", "energy_above_hull_meV_per_atom": 11}, "notes_on_the_results": {"notes": ["By their coarse meshes of k-points, the list's energies can be several meV off.", "The crystal's relaxation began in space group R-3m with 18 atoms in the primitive cell, and didn't keep that symmetry.", "The magnetic order is undecided, since an order that lay near or below parallel spins in rougher runs has no final run on this structure. The values are for the lowest that has one.", "This is the lowest state found from eight collinear starts. The list's distances and energies, per V, are from rougher runs with fewer k-points, on the structure to which parallel spins first relaxed. With the two compared states relaxed and with the full k-points, the best other state (spins opposed in 2/3 of the pairs at 3.71 Å, 2/3 at 6.34 Å and 2/3 at 6.42 Å) lies 4.6 meV per V higher. The list leaves out further states, from +13.8 up.", "Parallel spins gain 13.7 meV per V by a distortion that changes the crystal's symmetry, to which an opposed order led.", "Another order, which lay 0.5 meV per V above parallel spins in the rougher runs, has no final run on this state's structure. So their lead may be smaller.", "The electrons with a U may settle in several states, and this is the lowest that a search found in this cell. The orbitals with a U have less symmetry than the starting structure, and the atoms were free to follow.", "It is a half-metal, with its gap in the minority spin.", "The crystal comes out as a metal with its U, which suits insulators: a U favours moments, and an order of charges or orbitals that would open a gap can be missed."]}}